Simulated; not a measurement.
{"formula": "Ba2Bi2O5", "space_group": "P2_1/c", "property": "Bader charges", "method": {"name": "r²SCAN, with Bader's analysis of the density", "program": "our DFT code", "known_error": "In our tests on over 100 crystals, our DFT code's and VASP's mean charges of an element differed by 0.01 e in the median, and by about 0.3 e at most, in perchlorates, where our DFT code's match a calculation with all the electrons."}, "notes": ["A Bader charge is not an oxidation state: in a salt it's usually smaller, and in an alloy it also counts how the atoms share the space.", "Our own script averages the atoms' charges, and gives any maximum of the density on a bond between two like atoms of a non-metal or metalloid to those atoms.", "The values leave out spin–orbit coupling.", "The remaining notes are on the crystal's structure and ground state.", "With spin–orbit coupling a gap in r²SCAN is usually too narrow, so it needn't be nearer the real one than the gap without."], "values": {"mean_charges_e": {"Ba": 1.58, "Bi": 1.7, "O": -1.31}, "mean_basin_volumes_Å3": {"Ba": 23.9, "Bi": 21.9, "O": 15.6}}, "structure": {"cell": {"a": 7.415, "b": 7.545, "c": 6.166, "beta": 100.36}, "sites": [["Ba", "4e", 0.3662, 0.0758, 0.2245], ["Bi", "4e", 0.1295, 0.6199, 0.2298], ["O", "2a", 0, 0, 0], ["O", "4e", 0.3091, 0.7316, 0.961], ["O", "4e", 0.3139, 0.0875, 0.7569]], "relaxed_in": "r²SCAN", "starting_structure": "a calculated one from the Materials Project"}, "ground_state": {"method": "r²SCAN", "program": "our DFT code", "energy_above_hull_meV_per_atom": 0, "magnetic_order": "none"}, "notes_on_the_results": {"notes": ["The remaining notes are on the crystal's structure and ground state.", "Without spin–orbit coupling, a wide gap in r²SCAN of an oxide of Bi is typically within about 10% of the measured edge of absorption."]}, "run_times": {"this_property": ["Our DFT code, r²SCAN single point with Bader charges (18 atoms, 120 k-points): 14 s on 16 vCPUs (AMD EPYC)."]}}